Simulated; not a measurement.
{"formula": "Na3CrPu2Se6", "space_group": "C2/m", "property": "electric field gradients and quadrupole couplings", "method": {"name": "r²SCAN", "program": "dft", "known_error": "In our tests on 74 crystals, none a known magnet or with a U, 83 quadrupole couplings lay typically 10% from the measured ones, but small ones can be far off, and in four salts with nearly degenerate d orbitals Fe's Mössbauer splittings were mostly 1.6 to 3 times too large."}, "notes": ["The gradients are for atoms at rest. Vzz is the tensor's principal value of largest size. A coupling is the size of eQVzz/h, for the isotope's tabulated quadrupole moment Q (Stone, IAEA, INDC(NDS)-0833, 2021). A site's number counts its element's sites in the structure's order.", "Spin–orbit coupling is left out, which can move the gradients at and beside Pu. In our tests it moved some heavy elements' by next to nothing, and Bi's in Bi₂Se₃ by over half.", "The gradients are those of the magnetic state, whose order, uneven filling of the orbitals or slight distortion can give a site a gradient or an asymmetry that the structure's symmetry forbids. Where it makes a site's atoms differ, the largest is given. An NQR line leaves out the hyperfine field of that order, which would split it.", "The remaining notes are on the crystal's structure and ground state.", "A partly filled 5f shell has several states in r²SCAN, and a calculation can end in one that is up to 0.1 eV per atom above the lowest, with another gap and another ranking of the magnetic orders.", "r²SCAN puts the filled 5f levels of plutonium too high and the empty ones too low, so the real gap may be much wider than r²SCAN's.", "The ground state's two gaps alone don't show whether spin–orbit coupling has inverted the bands.", "r²SCAN can choose the wrong magnetic order, or give one to a crystal that really has none."], "caution": "The crystal's structure or ground state is in some doubt; see the notes after the results.", "structure": {"cell": {"a": 7.141, "b": 12.231, "c": 7.276, "beta": 109.18}, "sites": [["Na", "2a", 0, 0, 0], ["Na", "4g", 0, 0.3327, 0], ["Cr", "2d", 0, 0.5, 0.5], ["Pu", "4h", 0, 0.1674, 0.5], ["Se", "4i", 0.2703, 0, 0.7182], ["Se", "8j", 0.2275, 0.3473, 0.7255]], "relaxed_in": "r²SCAN", "starting_structure": "a calculated one from the Alexandria database"}, "values": {"sites": {"Na1": {"Vzz_1e21_V_per_m2": 0.85, "asymmetry": 0.58, "Vzz_axis": "towards a neighbouring Se", "isotope": "23Na", "quadrupole_coupling_size_MHz": 2.13, "highest_NQR_line_MHz": 1.12}, "Na2": {"Vzz_1e21_V_per_m2": -0.47, "asymmetry": 0.17, "Vzz_axis": "at 15° to its shortest bond (to Se)", "isotope": "23Na", "quadrupole_coupling_size_MHz": 1.18, "highest_NQR_line_MHz": 0.595}, "Cr": {"Vzz_1e21_V_per_m2": -0.65, "asymmetry": 0.76, "isotope": "53Cr", "quadrupole_coupling_size_MHz": 2.37, "highest_NQR_line_MHz": 1.29}, "Pu": {"Vzz_1e21_V_per_m2": null}, "Se1": {"Vzz_1e21_V_per_m2": 11.8, "asymmetry": 0.03}, "Se2": {"Vzz_1e21_V_per_m2": 13.0, "asymmetry": 0.19}}}, "ground_state": {"method": "r²SCAN", "program": "dft", "energy_above_hull_meV_per_atom": 44, "magnetic_order": "ferromagnetic", "kind_of_order_is_decided_in_this_method": false}, "notes_on_the_results": {"notes": ["In 10²¹ V/m², Vzz comes out as +16.0 (asymmetry 0.02) at Pu. That isn't given as a value, since the f shell may be partly filled, and this calculation can't be relied on for which of its orbitals are filled.", "The remaining notes are on the crystal's structure and ground state.", "The ground state's moments on plutonium are the spins alone, without the orbital moments that spin–orbit coupling brings. The real moments on plutonium, and their order, may be quite different, or they may vanish.", "The magnetic order is undecided, since the lowest states are too close to rank with confidence.", "The gap depends on the order: in r²SCAN and on the same k-points, another state, with opposed spins and no net moment, has a gap that is 0.09 eV wider."]}, "run_times": {"this_property": ["r²SCAN single point with electric field gradients (12 atoms, 192 k-points, spin-polarised): 2.9 min on 16 vCPUs (AMD EPYC)."]}}